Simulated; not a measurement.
{"formula": "C12H24Ca2N6NiO24", "space_group": "P-1", "property": "magnetic ground state among collinear orders", "method": {"name": "r²SCAN+U+rVV10 (U = 2.4 eV on Ni)", "program": "dft", "known_error": "On oxides and halides with a U in our tests, it told rightly whether a magnet has a net moment or is an antiferromagnet in 158 of 184, missed measured ordered moments by 0.3 μB on average, and gave an order to 10 of 11 that really have none. Its competing phases and elements may have used any of our builds. Put on one zero, their energies agreed within 0.13 meV per atom in nine of ten, but about one magnetic run in fifty ended in another state."}, "notes": ["The moments are spins alone, and a site's is that within a sphere whose radius is about 0.4 of its atom's shortest bond.", "A label such as O5 counts that element's sites, in the structure's order.", "In our tests on oxides of divalent Mn or Ni, the gap in r²SCAN with a U was mostly too narrow, by up to 1.8 eV."], "caution": "Some of these results are doubtful; see the notes after them.", "structure": {"cell": {"a": 6.5, "b": 7.725, "c": 13.454, "alpha": 79.62, "beta": 84.42, "gamma": 77.01}, "sites": [["Ca", "2i", 0.1435, 0.3392, 0.4061], ["Ni", "1a", 0, 0, 0], ["C", "2i", 0.0338, 0.9418, 0.2112], ["C", "2i", 0.1534, 0.1328, 0.8045], ["C", "2i", 0.2188, 0.2439, 0.617], ["C", "2i", 0.2652, 0.2221, 0.7264], ["C", "2i", 0.3593, 0.1906, 0.9192], ["C", "2i", 0.4661, 0.2847, 0.8404], ["O", "2i", -0.0034, 0.4717, 0.11], ["O", "2i", 0.0569, 0.665, 0.7363], ["O", "2i", 0.09, 0.9186, 0.3002], ["O", "2i", 0.1038, 0.3904, 0.5797], ["O", "2i", 0.1207, 0.019, 0.1336], ["O", "2i", 0.1504, 0.8069, 0.5147], ["O", "2i", 0.1757, 0.5007, 0.2323], ["O", "2i", 0.2048, 0.751, 1.0039], ["O", "2i", 0.3063, 0.1231, 0.5658], ["O", "2i", 0.3627, 0.1025, 0.3318], ["O", "2i", 0.3938, 0.7224, 0.8244], ["O", "2i", 0.4562, 0.44, 0.4047], ["N", "2i", 0.0391, 0.4369, 0.1997], ["N", "2i", 0.2032, 0.1184, 0.9003], ["N", "2i", 0.418, 0.3008, 0.7448], ["H", "2i", 0.142, 0.8361, 0.4415], ["H", "2i", 0.1382, 0.6485, 0.0259], ["H", "2i", 0.1893, 0.9088, 0.5355], ["H", "2i", 0.2774, 0.737, 0.9367], ["H", "2i", 0.2753, 0.0257, 0.311], ["H", "2i", 0.2841, 0.703, 0.7857], ["H", "2i", 0.3949, 0.1782, 0.9975], ["H", "2i", 0.4116, 0.6503, 0.1452], ["H", "2i", 0.4765, 0.023, 0.3714], ["H", "2i", 0.4185, 0.616, 0.5583], ["H", "2i", 0.4972, 0.5329, 0.3504], ["H", "2i", 0.4898, 0.7795, 0.7761]], "relaxed_in": "r²SCAN+U+rVV10 (U = 2.4 eV on Ni)", "starting_structure": "a measured one from the Crystallography Open Database"}, "values": {"magnetic_order": "ferromagnetic", "kind_of_order_is_decided_in_this_method": false, "net_moment_μB_per_formula_unit": 2.0, "magnetisation_T": 0.036, "site_moments_μB": {"Ni": 1.7, "O5": 0.03, "N2": 0.03}}, "ground_state": {"method": "r²SCAN+U+rVV10", "program": "dft", "energy_above_hull_meV_per_atom": 239}, "notes_on_the_results": {"notes": ["The lowest orders that were compared lie within 1 meV per magnetic atom of each other, so in this method the crystal would order only below about 10 K, if at all, unless other pairs of spins couple more strongly.", "Its volume ends 6% smaller than in the measured structure from which it began. The calculation leaves out thermal and zero-point expansion.", "The magnetic order is undecided, since the lowest states are too close to rank with confidence. One of them has opposed spins and no net moment, and the values are for another.", "This is the lowest state found from nine collinear starts. With the full k-points, and relaxed only where that promised a gain, the best other state, in which the share of Ni–Ni pairs that are opposed is all at 6.50 Å, none at 7.72 Å and all at 13.45 Å, lies within 0.1 meV per Ni of it."]}}